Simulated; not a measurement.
{"formula": "HgCd3Te4", "space_group": "P-43m", "property": "core-level binding energy in X-ray photoemission", "of": {"line": "Cd 3d5/2"}, "method": {"name": "HSE06 without the valence electrons' spin–orbit coupling, with a core electron taken out of one atom in a supercell of 32 atoms, and the valence electrons relaxed (ΔSCF)", "program": "dft", "known_error": "In our tests without moments, this calculation in HSE06 put 15 measured lines of elements past Ti too low by 0.4 to 2.8 eV, so only differences between one element's crystals should be set against measurements."}, "notes": ["The hole leaves the supercell charged. The DFT code adds 0.23 eV for its periodic images, with the electrons' permittivity of 8.8 that it gives in r²SCAN.", "Counted from the valence band's top, an energy tells as much of that top as of the atom's charge, and a spectrum that is counted from the Fermi level would lie higher.", "If the valence band's top is mainly of the p states of Te, spin–orbit coupling would raise it, and the energy with it, by tenths of an eV.", "The energies are the calculation's own, with no measured line to set their scale. In the supercell, the DFT code's search for a lower state of the electrons was off. Satellites, vibrations and surfaces are left out.", "The remaining notes are on the crystal's structure and ground state.", "The ground state's two gaps alone don't show whether spin–orbit coupling has inverted the bands.", "Without spin–orbit coupling, a narrow gap in r²SCAN+rVV10 of a compound of Sb, Te, Hg or Tl can be too wide as well as too narrow.", "With spin–orbit coupling a gap in r²SCAN+rVV10 is usually too narrow, unless the bands are inverted, so it needn't be nearer the real one than the gap without."], "structure": {"cell": {"a": 6.519}, "sites": [["Hg", "1a", 0, 0, 0], ["Cd", "3c", 0, 0.5, 0.5], ["Te", "4e", 0.2506, 0.2506, 0.2506]], "relaxed_in": "r²SCAN+rVV10", "starting_structure": "an ordered model of a disordered alloy, made by putting other elements into a structure from the Materials Project or the Crystallography Open Database and relaxing it with the learned potential PET-OMat"}, "values": {"binding_energy_from_the_valence_band_top_eV": 402.22, "counted_from": "the valence band's top"}, "ground_state": {"method": "r²SCAN+rVV10", "program": "dft", "energy_above_hull_meV_per_atom": 4, "magnetic_order": "none"}, "notes_on_the_results": {"notes": ["The same calculation in plain r²SCAN gives 404.72 eV. Part of that difference is the core's own, and alike in all of the element's crystals."]}, "run_times": {"this_property": ["HSE06 single point (8 atoms, 32 k-points): 16 s on 16 vCPUs (AMD EPYC).", "r²SCAN DFPT permittivity and Born charges with their ground state (8 atoms, 128 k-points, 128-point k-mesh for the density and further k-points of its own for the field's response): 41 s on 16 vCPUs (AMD EPYC).", "pydefect, image-charge correction: 2 s on 4 vCPUs (AMD EPYC).", "HSE06 ΔSCF core-level binding energy from a ground state and a spin-polarised core-hole run (32 atoms, 2×2×2 k-mesh): 14 min on 32 vCPUs (AMD EPYC).", "r²SCAN+rVV10 single point (8 atoms, 32 k-points): 7 s on 4 vCPUs (AMD EPYC).", "r²SCAN single point (8 atoms, 32 k-points): 8 s on 4 vCPUs (AMD EPYC).", "r²SCAN ΔSCF core-level binding energy from a ground state and a spin-polarised core-hole run (32 atoms, 2×2×2 k-mesh): 43 s on 16 vCPUs (AMD EPYC).", "Together these used 7.9 vCPU-hours."]}}